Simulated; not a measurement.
{"step": "AlCl3F* → AlCl2F* + Cl*", "face": "γ-TiAl(110)", "about": "Part of a network of reactions for the thermal atomic layer deposition of TiAl on itself. The slab was cut from the crystal at rev-vdW-DF2's lattice (a = 2.808, c = 4.064 Å), and is 8.4 Å thick, with its lowest 57% of atoms held and Al outermost. Its indices are those of the usual four-atom cell, whose a is √2 times that one. In rev-vdW-DF2 it had the lowest surface energy, by only 1 to 3%, of 8 endings of 5 low-index faces that aren't polar, each in its smallest cell, at chemical potentials midway between those of the film's equilibria with its two neighbouring solids. In rev-vdW-DF2's tests of this slab with Cl, CO and an adatom, a finer k-mesh than the energies' moved an energy of adsorption by up to 0.02 eV (1.3%), a wider cell (where the site was the same) by 0.02 eV (1.4%), and more held layers by 0.09 eV (6.0%), where the percentages are of those energies' mean size. The film is taken to be this form of the crystal, though it may grow in another, or be amorphous. The clean slab has no moment in rev-vdW-DF2, but r²SCAN+rVV10 has a magnetic state that is 5 meV an atom lower, which isn't used.", "method": "Plane-wave PAW DFT in our DFT code. rev-vdW-DF2 made the structures and vibrations, from starts that learned potentials proposed, and r²SCAN+rVV10, optB88-vdW and RPBE are single points on those structures. optB88-vdW is close kin to rev-vdW-DF2, so their agreement shows little, and RPBE has no dispersion, so it binds large fragments too weakly. A star marks what is adsorbed. Each fragment is alone in its cell on a clean face, where a film that grows is crowded and rough. Energies are electronic, with no zero-point energy unless they say so. The slab is Al48Ti36, with its lowest 48 atoms held, in a cell of 1.37 nm² by 25 Å, with a dipole correction. Its k-mesh is 2×2 shifted for structures and 3×3 for energies, which are extrapolated from a Gaussian smearing of 0.2 eV. Each energy had a search for lower electronic states. rev-vdW-DF2's also tested for a magnet, and the other methods have spin only where it found one. Wavenumbers are with the slab held still, so by the reduced mass the stretch of a bond to one of its atoms is too low, by up to about half where that atom is much the lighter. Reactants and products are each at their lowest found, and apart, from runs that aren't among those timed here. Atoms count as bonded within 1.22 times the sum of their covalent radii plus 0.1 Å, and hollows of different stacking aren't told apart.", "search": "The learned potential PET-MAD began 18 scans and 40 guesses with the bonds half made, and refined the lowest, which it also tried at 24 other places. Another learned potential climbed from 32 copies of the lowest tops. DFT tried 3 of the lowest paths, and a lower one may exist. Moves between sites and conformers are taken to be faster than the step. One calculator jumped between all these structures, which is the likely cause of any warning on its trajectory's energy.", "known_errors": ["Against 15 barriers of small molecules on Ru, Rh, Ir and NiAl, derived from measurements (three are those of functionals that match molecular beams, one of them RPBE), the mean absolute error was 0.41 eV (46% of the mean size) in rev-vdW-DF2, 0.50 (55%) in r²SCAN+rVV10, 0.35 (39%) in optB88-vdW and 0.16 (18%) in RPBE. On average rev-vdW-DF2 put the 7 from the gas 0.56 eV (77%) too low, the 5 splittings on the surface 0.29 eV (31%) too low and the 3 recombinations 0.28 eV (22%) too high. In rev-vdW-DF2, 29 differences between them of over 0.2 eV (0.87 on average) were 58% off, and 86% had the right sign. So rev-vdW-DF2 missed our pass mark (0.2 eV and 25%, with differences under 50% off and 85% right in sign). RPBE met it. Trends between faces are barely tested. No measured case had a halogen, a precursor or a large ligand, or was on Mo or a silicide.", "In all 26 whole reactions that were checked against tabulated enthalpies (of metal halides, carbonyls and RuO₄), all four methods put the way from the gaseous precursor to the film too far uphill, by a mean 1.6 to 1.9 eV a molecule (47% to 57% of the mean size). Their spread doesn't show this error, and how it's shared among the steps is unknown.", "A random 162 steps were searched again on PET-MAD alone, about three times as hard and from another seed. In rev-vdW-DF2 its top was over 0.1 eV lower (about 14% of a typical barrier) in 24, and that much higher in 11. Only 10 of the lower ones were converged saddles that lead to the products, and those were at most 0.5 eV lower.", "As a test of the program alone, VASP made r²SCAN+rVV10 single points on the same structures for 1099 steps of smaller fragments without spin. Its barriers differed from our DFT code's by a mean 0.004 eV (0.6% of their mean size), and by at most 0.03."], "outcome": "The top is a saddle that was converged on DFT's forces, with a negative curvature along its mode. DFT relaxations from its two sides gave the structures before and after it. Those could stop at 0.05 eV/Å, so either may be a shelf and no true minimum.", "top_above_the_reactants_eV": {"rev-vdW-DF2": 0.01, "r²SCAN+rVV10": 0.02, "optB88-vdW": 0.0, "RPBE": 0.0, "range": "0.02 eV, of values near zero (0.02 eV without RPBE)"}, "reaction_energy_eV": {"rev-vdW-DF2": -0.19, "r²SCAN+rVV10": -0.16, "optB88-vdW": -0.19, "RPBE": -0.27, "range": "0.11 eV, 54% of their mean size (0.03 eV without RPBE)", "signs": "agree"}, "rates": {"about": "By transition-state theory, at kT/h over the highest in free energy of the top and the two sides, with no tunnelling, diffusion or count of equivalent paths. Where two fragments meet, a constant is per site, and is to be multiplied by both coverages. The adsorbate's atoms vibrate harmonically on a rigid slab, with imaginary modes and those under 50 cm⁻¹ raised to that, which understates the entropy of what is loosely bound.", "°C": [200, 300, 400], "forward": {"rev-vdW-DF2_zero_point_change_to_the_top_eV": 0.0, "rev-vdW-DF2_prefactor_over_the_top_at_300_°C_per_s": "2.3e+12", "log10_rate_constant_per_s": {"rev-vdW-DF2": [12.3, 12.3, 12.3], "r²SCAN+rVV10": [12.2, 12.3, 12.3], "optB88-vdW": [12.4, 12.4, 12.4], "RPBE": [12.4, 12.4, 12.4], "range": [0.2, 0.1, 0.1], "range_without_RPBE": [0.2, 0.1, 0.1]}}, "backward": {"rev-vdW-DF2_zero_point_change_to_the_top_eV": 0.0, "rev-vdW-DF2_prefactor_over_the_top_at_300_°C_per_s": "5.9e+11", "log10_rate_constant_per_s": {"rev-vdW-DF2": [9.6, 10.0, 10.3], "r²SCAN+rVV10": [9.9, 10.2, 10.4], "optB88-vdW": [9.8, 10.1, 10.4], "RPBE": [8.9, 9.4, 9.7], "range": [1.0, 0.8, 0.7], "range_without_RPBE": [0.3, 0.2, 0.1]}}}, "in_rev-vdW-DF2": {"apart": {"AlCl3F*": "Al to 4 Al and 1 Ti; Cl to 1 Al (×3); F to 1 Al", "AlCl2F*": "Al to 4 Al and 1 Ti; Cl to 1 Al (×2); F to 1 Al", "Cl*": "Cl to 2 Al"}, "along_the_path": {"before": {"eV_against_the_top_on_the_structures_mesh": -0.01, "parting_Al1–Cl4_Å": 2.5, "bonded": "Al to 4 Al and 1 Ti; Cl to 1 Al (×3); F to 1 Al"}, "top": {"eV_against_the_top_on_the_structures_mesh": 0.0, "parting_Al1–Cl4_Å": 2.79, "bonded": "Al to 4 Al and 1 Ti; Cl to 1 Al (×3); F to 1 Al"}, "after": {"eV_against_the_top_on_the_structures_mesh": -0.22, "parting_Al1–Cl4_Å": 3.85, "bonded": "Al to 4 Al and 1 Ti; Cl to 1 Al (×2); Cl to 2 Al; F to 1 Al"}}, "at_the_top": {"bonds_to_the_slab_Å": {"Al1–Ti(s)": [2.77], "Al1–Al(s)": [2.8, 2.86, 2.87, 2.98], "Cl2–Al(s)": [2.46], "Cl3–Al(s)": [2.48], "Cl4–Al(s)": [2.25], "F5–Al(s)": [1.85]}, "own_bonds_Å": {"Al1–Cl2": 2.31, "Al1–Cl3": 2.29, "Al1–Cl4": 2.79, "Al1–F5": 1.89}, "bader_charge_e": -2.06, "bader_charges_e": {"Al1": 1.44, "Cl2": -0.85, "Cl3": -0.85, "Cl4": -0.83, "F5": -0.96}, "work_function_eV": {"clean": 4.29, "with_it": 4.88}, "d_band_centre_of_the_bonded_atoms_when_clean_eV": 1.13, "largest_move_of_a_slab_atom_Å": 0.18, "wavenumbers_cm-1": "41i 59 85 96 133 137 143 173 187 231 254 311 350 384 426", "structure_Å": "Al1 0.00 0.00 1.54; Cl2 -1.43 1.51 2.54; Cl3 1.51 -1.38 2.56; Cl4 1.90 1.85 2.39; F5 -1.37 -1.26 1.85; Ti(s) 0.09 0.12 -1.23; Al(s) 2.15 1.55 0.17; Al(s) -1.95 1.57 0.13; Al(s) -2.00 -1.34 0.12; Al(s) 2.11 -1.33 0.15"}}, "run_times": ["a search for a fragment's poses with the learned potential PET-MAD (89 atoms): 551 s on 16 vCPUs (AMD EPYC).", "a search for a step's saddles with the learned potential PET-MAD (89 atoms): 1,092 s on 16 vCPUs (AMD EPYC).", "rev-vdW-DF2 search for a saddle and its ends in our DFT code, with the learned potential PET-MAD choosing the steps, 2 runs (89 atoms): 645 to 2,317 s each on 16 vCPUs (Intel Xeon).", "rev-vdW-DF2 relaxation of a slab in our DFT code (84 atoms): 24 s on 16 vCPUs (AMD EPYC).", "rev-vdW-DF2 single point on a slab in our DFT code, with a search for lower electronic states, 3 runs (84 to 89 atoms): 22 to 566 s each on 16 vCPUs (AMD EPYC, Intel Xeon).", "r²SCAN+rVV10 single point on a slab in our DFT code, with a search for lower electronic states, 2 runs (84 to 89 atoms): 85 to 478 s each on 16 vCPUs (AMD EPYC, Intel Xeon).", "optB88-vdW single point on a slab in our DFT code, with a search for lower electronic states, 2 runs (84 to 89 atoms): 35 to 46 s each on 16 vCPUs (AMD EPYC).", "RPBE single point on a slab in our DFT code, with a search for lower electronic states, 2 runs (84 to 89 atoms): 26 to 32 s each on 16 vCPUs (AMD EPYC).", "searches for saddles and their ends with a learned potential, and not DFT (89 atoms): 27 s on one shared H100.", "rev-vdW-DF2 force constants of an adsorbate by finite differences in our DFT code (89 atoms): 377 s on 16 vCPUs (AMD EPYC)."]}